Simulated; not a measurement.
{"material": "amorphous Si₈₆Y₁₄ oxynitride with 56% N", "family": "silicate glasses and oxynitrides", "design": {"base": "Si", "second": "Y", "second_percent": 14, "third": null, "third_percent": 0, "fourth": null, "fourth_percent": 0, "nitrogen": 56}, "nominal_atomic_percent": {"N": 33.67, "O": 26.45, "Si": 34.29, "Y": 5.58}, "method": "One cell of this glass, which learned potentials quenched from the melt and DFT then relaxed. One cell's values scatter about the glass's. Springs kept the hot anions from pairing. So fast a quench leaves more disorder than a real glass has, and the composition may really crystallise or unmix. VASP then calculated the cells in r²SCAN+rVV10 at one k-point, without spin. A cell counts as relaxed if no force is over 0.15 eV/Å. A learned potential proposes how the ions follow a strain or a field, and directions in which it slides are pinned. That can leave one cell's modulus a fifth too high. The moduli are Voigt's averages, an upper bound. Neighbours are counted within 1.32 times the cation's usual distance to its three nearest anions, and their means are over the cations. The mean bond length averages each kind of bond's median. The formation energy is from the elements' crystals and molecules, whose runs had their own cutoff and k-meshes, with no correction. The electrons' responses are plain r²SCAN's. The spectrum is of independent electrons on a finer mesh, with the empty bands raised by HSE06's shift. Tauc's line is fitted where α is 30,000 to 200,000 per cm, and no gap is given where it ends well below the cells' lowest transitions. The index is at 633 nm, from ε∞ in a finite field, with that spectrum's dispersion.", "check_against_measurements": {"summary": "Against measurements on dense films and bulk glasses of oxides and oxynitrides, this method's mean error, and its root-mean-square error in a change, were: density 1% low and 5% (45 cases); Young's modulus 18% low and 21% (29 cases); index 1% high and 3% (34 cases); dielectric constant κ 3% low and 37% (76 cases); Tauc gap 13% low and 23% (31 cases, and 1 with no value). Over amorphous materials of all sorts, they were 1% high and 2% for 50 bond lengths, and 1% high and 13% for 53 coordination numbers. No formation energy or thermal conductivity was compared.", "properties": {"density": {"bar": "met", "least_change_taken_as_resolved": "12%"}, "Young's modulus": {"bar": "missed, with an error in a change of 21% (23% among films), against a bar of 11% and 64% for predicting no change", "least_change_taken_as_resolved": "26%"}, "refractive index": {"bar": "missed, with an error in a change of 4.1% among films, against a bar of 3.5% and 19% for predicting no change", "least_change_taken_as_resolved": "7%"}, "dielectric constant κ": {"bar": "missed, with an error in a change of 37% (45% among films), against a bar of 15% and 90% for predicting no change", "least_change_taken_as_resolved": "57%"}, "Tauc gap": {"bar": "missed, with an error in a change of 23%, against a bar of 9% and 39% for predicting no change", "least_change_taken_as_resolved": "26%"}, "mean bond length": {"bar": "missed, with an error in a change of 2.7% among films, against a bar of 2% and 22% for predicting no change", "least_change_taken_as_resolved": "4%"}, "mean coordination number": {"bar": "missed, with an error in a change of 13% (15% among films), against a bar of 10% and 69% for predicting no change", "least_change_taken_as_resolved": "17%"}}}, "atoms_in_the_cell": {"N": 33, "O": 26, "Si": 34, "Y": 5}, "density_g_per_cm3": 3.126, "youngs_modulus_gpa": 150.735, "mean_coordination": 4.282, "mean_bond_length_angstrom": 1.834, "formation_energy_ev_per_atom": -1.942, "static_dielectric_constant": 8.423, "refractive_index": 1.863, "tauc_gap_ev": 4.631, "bulk_modulus_gpa": 107.408, "shear_modulus_gpa": 59.527, "electronic_dielectric_constant": 3.383, "hse06_gap_between_levels_at_gamma_ev": 4.01, "failures": [], "structure_from_the_learned_potential": {"cubic_cell_side_angstrom": 10.654, "positions_angstrom": {"N": [[2.981, 7.097, 8.165], [3.354, 6.967, 0.256], [3.96, 1.23, 10.572], [9.436, 6.875, 6.289], [7.287, 8.081, 6.306], [7.707, 1.483, 7.591], [5.289, 1.171, 3.02], [9.201, 6.699, 10.141], [9.763, 2.504, 8.902], [0.021, 5.701, 4.27], [9.141, 9.954, 6.103], [10.327, 1.632, 6.433], [2.557, 1.47, 2.224], [1.542, 2.793, 10.457], [10.527, 6.207, 1.871], [9.624, 9.41, 0.253], [8.015, 0.159, 2.064], [3.575, 0.144, 4.503], [5.114, 1.429, 8.201], [7.962, 6.633, 3.8], [6.147, 10.635, 5.708], [5.894, 8.396, 4.042], [0.96, 8.217, 10.012], [2.543, 6.245, 2.939], [1.135, 5.49, 9.902], [2.319, 9.749, 6.966], [9.955, 8.416, 3.632], [4.158, 9.447, 9.013], [9.629, 4.066, 0.365], [5.387, 2.379, 5.667], [5.286, 6.382, 2.288], [7.368, 8.026, 1.424], [4.161, 5.189, 6.161]], "O": [[4.556, 8.307, 6.386], [0.927, 10.443, 4.6], [7.69, 2.43, 10.509], [1.483, 0.173, 10.624], [9.305, 8.717, 8.351], [1.223, 9.371, 2.04], [9.991, 4.287, 6.629], [5.537, 4.452, 3.917], [7.246, 3.995, 8.571], [1.328, 3.901, 2.497], [3.296, 4.611, 8.63], [10.172, 1.54, 1.05], [6.985, 5.39, 6.168], [7.657, 5.398, 1.128], [1.152, 2.378, 4.467], [6.786, 10.066, 10.547], [6.286, 3.566, 1.436], [8.415, 2.914, 2.384], [3.344, 3.356, 4.228], [4.079, 9.714, 1.806], [9.584, 1.076, 3.793], [6.432, 6.829, 9.783], [3.941, 4.46, 1.54], [1.491, 5.727, 6.514], [2.149, 8.511, 4.431], [1.402, 3.349, 7.896]], "Si": [[9.069, 1.448, 2.247], [10.561, 3.01, 7.45], [8.029, 9.624, 0.865], [0.712, 9.523, 0.495], [4.615, 3.83, 5.138], [2.929, 5.598, 7.277], [9.914, 8.177, 9.738], [3.577, 6.089, 1.624], [0.824, 9.019, 3.547], [3.803, 0.325, 2.756], [9.018, 0.706, 6.904], [7.643, 6.721, 0.198], [1.059, 5.453, 2.915], [1.909, 4.027, 9.329], [10.321, 5.608, 0.26], [0.149, 1.246, 4.855], [2.428, 9.931, 5.373], [5.926, 8.916, 5.686], [5.387, 4.592, 2.306], [2.14, 6.969, 9.761], [7.844, 6.564, 5.57], [5.107, 0.982, 4.665], [2.189, 2.773, 3.271], [8.032, 2.653, 8.886], [4.265, 0.452, 9.131], [6.623, 7.338, 2.897], [6.072, 1.344, 6.909], [10.615, 5.658, 5.963], [3.412, 8.724, 7.68], [8.91, 8.431, 6.821], [2.405, 1.44, 0.488], [10.464, 2.677, 10.539], [7.999, 3.768, 1.017], [9.661, 6.764, 3.308]], "Y": [[5.03, 8.511, 0.224], [8.146, 9.725, 4.056], [3.955, 6.977, 4.437], [5.912, 5.468, 7.995], [6.012, 1.311, 0.96]]}}, "structure_relaxed_by_dft": {"cubic_cell_side_angstrom": 10.656, "positions_angstrom": {"N": [[2.98, 7.108, 8.173], [3.351, 6.981, 0.25], [3.959, 1.232, 10.555], [9.42, 6.865, 6.3], [7.298, 8.107, 6.276], [7.728, 1.498, 7.578], [5.293, 1.168, 2.998], [9.201, 6.698, 10.154], [9.774, 2.466, 8.912], [0.018, 5.684, 4.288], [9.192, 9.951, 6.131], [10.367, 1.619, 6.451], [2.556, 1.462, 2.212], [1.542, 2.798, 10.465], [10.527, 6.191, 1.887], [9.616, 9.423, 0.244], [8.009, 0.145, 2.083], [3.583, 0.161, 4.496], [5.154, 1.457, 8.197], [7.957, 6.664, 3.799], [6.15, 10.647, 5.698], [5.872, 8.394, 4.038], [0.952, 8.224, 10.013], [2.541, 6.242, 2.947], [1.133, 5.498, 9.911], [2.306, 9.729, 6.944], [9.979, 8.403, 3.646], [4.18, 9.466, 8.988], [9.63, 4.057, 0.367], [5.407, 2.39, 5.651], [5.282, 6.396, 2.267], [7.369, 8.033, 1.413], [4.13, 5.17, 6.171]], "O": [[4.557, 8.301, 6.385], [0.936, 10.443, 4.581], [7.692, 2.434, 10.513], [1.477, 0.186, 10.601], [9.253, 8.7, 8.373], [1.215, 9.391, 2.023], [9.986, 4.277, 6.654], [5.497, 4.499, 3.921], [7.275, 4.01, 8.593], [1.342, 3.904, 2.478], [3.301, 4.624, 8.658], [10.174, 1.533, 1.078], [6.933, 5.422, 6.171], [7.655, 5.392, 1.134], [1.125, 2.378, 4.436], [6.789, 10.079, 10.531], [6.291, 3.561, 1.464], [8.421, 2.909, 2.401], [3.35, 3.318, 4.223], [4.076, 9.699, 1.796], [9.562, 1.053, 3.825], [6.424, 6.817, 9.792], [3.946, 4.473, 1.506], [1.471, 5.742, 6.549], [2.191, 8.521, 4.396], [1.413, 3.36, 7.909]], "Si": [[9.062, 1.437, 2.274], [10.576, 2.998, 7.463], [8.021, 9.636, 0.86], [0.7, 9.544, 0.477], [4.601, 3.83, 5.141], [2.917, 5.605, 7.293], [9.908, 8.177, 9.743], [3.564, 6.1, 1.617], [0.843, 9.01, 3.532], [3.807, 0.317, 2.742], [9.067, 0.688, 6.959], [7.645, 6.719, 0.207], [1.058, 5.443, 2.929], [1.91, 4.036, 9.346], [10.324, 5.606, 0.271], [0.148, 1.237, 4.864], [2.442, 9.934, 5.355], [5.921, 8.924, 5.677], [5.384, 4.611, 2.298], [2.133, 6.977, 9.762], [7.827, 6.574, 5.568], [5.116, 0.995, 4.646], [2.184, 2.761, 3.257], [8.041, 2.646, 8.887], [4.293, 0.472, 9.112], [6.612, 7.357, 2.888], [6.105, 1.356, 6.888], [10.602, 5.65, 5.982], [3.412, 8.732, 7.676], [8.909, 8.429, 6.831], [2.408, 1.442, 0.478], [10.468, 2.661, 10.552], [8.007, 3.763, 1.026], [9.666, 6.758, 3.319]], "Y": [[5.029, 8.514, 0.205], [8.165, 9.691, 4.076], [3.971, 6.955, 4.442], [5.899, 5.44, 8.032], [6.005, 1.328, 0.936]]}}, "run_times": ["melt and quench on the learned potential PET-MAD-S 1.6 (with VASP's single points, to correct its pressure), 6 runs (98 to 103 atoms): 5,271 to 6,111 s each on 4 vCPUs (AMD EPYC).", "r²SCAN+rVV10 relaxation in VASP, 6 runs (98 to 103 atoms): 155 to 387 s each on 16 vCPUs (AMD EPYC, Intel Xeon).", "r²SCAN response to a field in VASP, 4 runs (98 to 103 atoms): 615 to 1,580 s each on 16 vCPUs (AMD EPYC, Intel Xeon).", "r²SCAN+rVV10 force constants in VASP, 4 runs (98 to 103 atoms): 318 to 571 s each on 16 vCPUs (AMD EPYC, Intel Xeon).", "r²SCAN+rVV10 elastic constants in VASP, 6 runs (98 to 103 atoms): 435 to 890 s each on 16 vCPUs (AMD EPYC, Intel Xeon).", "HSE06 levels in VASP, 4 runs (98 to 103 atoms): 90 to 156 s each on 16 vCPUs (AMD EPYC, Intel Xeon).", "r²SCAN optical spectrum in VASP, 4 runs (98 to 103 atoms): 354 to 822 s each on 16 vCPUs (AMD EPYC, Intel Xeon)."]}